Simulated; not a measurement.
{"formula": "ScRu2Ge", "space_group": "P4/mmm", "property": "relaxed structure and formation energy", "method": {"name": "r²SCAN", "program": "dft", "known_error": "On alloys and other crystals with few anions or none in our tests, it missed measured formation enthalpies by 0.05 eV per atom and volumes by 1.5% on average. Its competing phases and elements may have used any of our builds. Put on one zero, their energies agreed within 0.13 meV per atom in nine of ten, but about one magnetic run in fifty ended in another state."}, "notes": ["A learned potential took the relaxation's first steps, and DFT finished it. No distortion of lower symmetry was looked for, except any that an order of spins or orbitals brings, so the crystal may be unstable against one.", "The hull is built from a list of measured and predicted phases of these elements, in the same method. Most of those were relaxed by a learned potential and then loosely by DFT, which in a few left the potential's cell as it was.", "In our tests the cohesive energies of 22 transition metals missed by 0.4 eV per atom on average, and a compound carries its elements' errors in proportion.", "The states at the Fermi level are averaged over about 0.1 eV.", "The formation energy is relative to hcp Sc (ferromagnetic in r²SCAN, unlike the real metal; the moments lower that metal by about 40 meV per Sc atom), hcp Ru and diamond Ge."], "values": {"formation_energy_eV_per_atom": -0.575, "energy_above_hull_meV_per_atom": 62, "cohesive_energy_eV_per_atom": 5.7, "band_gap_eV": 0.0, "states_at_fermi_level_per_eV_per_atom": 0.45, "unenhanced_sommerfeld_coefficient_mJ_per_K2_per_mol_of_atoms": 1.05, "density_g_per_cm3": 9.1, "volume_Å3_per_atom": 14.58, "magnetic_order": "none", "dimensions_of_bonding": 3, "is_polar": false, "nearest_neighbours_Å": {"Ru–Ge": 2.67, "Sc–Ru": 2.67}, "neighbours": {"Sc": "8 Ru at 2.67 Å, 4 Ge at 3.04 Å and 2 Sc at 3.15 Å", "Ru": "4 Sc at 2.67 Å, 4 Ge at 2.67 Å and 6 Ru (4 at 3.04 and 2 at 3.15 Å)", "Ge": "8 Ru at 2.67 Å and 4 Sc at 3.04 Å"}, "shortest_distances_of_other_pairs_Å": {"Ge–Ge": 3.15}, "lowest_mixture_of_other_formulas": [{"formula": "ScRuGe", "space_group": "P-62m", "share_of_atoms": 0.75, "formation_energy_eV_per_atom": -0.849, "structure_is_from": "the Materials Project"}, {"formula": "Ru", "share_of_atoms": 0.25}], "energy_above_that_mixture_meV_per_atom": 62}, "structure": {"cell": {"a": 4.3, "c": 3.153}, "sites": [["Sc", "1a", 0, 0, 0], ["Ru", "2e", 0, 0.5, 0.5], ["Ge", "1c", 0.5, 0.5, 0]], "relaxed_in": "r²SCAN", "before_relaxation": {"source": "a calculated one from the Alexandria database", "space_group": "P4/mmm", "cell": {"a": 4.332, "c": 3.184}, "sites": [["Sc", "1a", 0, 0, 0], ["Ru", "2e", 0, 0.5, 0.5], ["Ge", "1c", 0.5, 0.5, 0]]}}, "notes_on_the_results": {"notes": ["Another structure of this formula, one built by analogy with a form of ScRu₂Sn, in space group Fm-3m, lies 18 meV per atom above the crystal.", "No lower state came from starting with parallel spins."]}, "run_times": {"relaxation_and_ground_state": ["The learned potential PET-MAD, first guess at the structure, which DFT may not use (4 atoms): 14 s on 4 vCPUs (AMD EPYC).", "r²SCAN single point, 4 runs (4 atoms): from 6 s (144 k-points, spin-polarised) to 10 s (512 k-points, spin-polarised, light settings) on 4 vCPUs (AMD EPYC), summing to 30 s.", "r²SCAN relaxation (4 atoms, 576 k-points, 4 steps): 9 s on 4 vCPUs (AMD EPYC).", "r²SCAN relaxation (4 atoms, 3,564 k-points, 4 steps): 9 s on 16 vCPUs (AMD EPYC).", "r²SCAN single point with band energies (4 atoms, 784 k-points, bands at 333 k-points): 9 s on 4 vCPUs (AMD EPYC).", "Together these used 6.5 vCPU-minutes."]}}